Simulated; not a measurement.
{"title": "Selective deposition: binding and first reactions of iPrOH [isopropanol] on bare Cu(111)", "notation": "A star marks what is bound to the surface.", "series": [{"series": "Selective deposition: iPrOH [isopropanol] on each surface", "what_changes": "the surface"}, {"series": "Selective deposition: each inhibitor on bare Cu(111)", "what_changes": "the inhibitor"}], "method": {"slab": "The slab was cut from the bulk crystal, with 4 atomic layers. The lowest 2 are held at the bulk's places. For this record DFT relaxed all but the 32 held atoms of the slab's 64 (Cu₆₄), in a periodic cell of 10.07 by 10.07 Å at 120° (0.88 nm²) that is 25 Å high.", "dft": "Plane-wave PAW DFT, with a cutoff of 540 eV (around which the plane waves fade out), a 4×4 mesh of k-points shifted from Γ by 0.5 and 0.5 of a step, Gaussian smearing of 0.2 eV and a dipole correction. Each gas is one molecule in a box, at the same cutoff. Structures were converged on r²SCAN+rVV10's own forces, to 0.03 eV/Å unless a doubt says otherwise, by our optimiser, in which a learned potential only chooses the next point. Each energy is then a single point with a search for lower electronic states, magnetic ones included. The values in optB88-vdW, rev-vdW-DF2 and RPBE are such single points on r²SCAN+rVV10's structures, and not those methods' own minima or saddles. RPBE has no dispersion term, so can put a state that dispersion binds, as it does a large adsorbed molecule, far too high.", "search_for_poses": "Poses of the whole molecule were proposed by the learned potential PET-MAD-S 1.6.0 and another learned potential, from 240 starts and by brief heating. DFT relaxed 6 of the lowest. The bound state is the lowest that stayed whole, of those and of the reactions' own starts, and a lower one may exist.", "search_for_reactions": "The sorts of reaction were chosen by rule, from the molecule's groups and the face's sites. Each was searched with the potential PET-MAD (PET-MAD-S 1.6, learned from r²SCAN without spin), with D3(BJ) added, from many docked starts at a few sites of each kind and from the lowest poses, by climbing from half-made bonds and by driving them. DFT followed the likeliest paths of the likeliest sorts, going by their tops and by how firmly their products are held. A product is its own path's, and a lower one may lie at another site. A saddle has a negative curvature in DFT, and was followed down on both sides. No barrier was searched for between the gas, the bound state and a path's own start. A lower path, or another reaction altogether, may exist.", "warnings": "The optimiser's points go through the program's interface for dynamics, which can warn of a trajectory's energy whenever the search jumps to an unrelated structure. A real change of electronic state at a given structure shows against its single point, and is then listed as a doubt.", "states": "All of these are r²SCAN+rVV10's, unless a key names another method. An atom's number is its place in the cell, and a bonded neighbour is any atom within about 1.3 times the sum of the covalent radii, which at a saddle can be a mere contact. Energies count from the surface before the step, with any arriving gas far away. An imaginary wavenumber is from DFT's curvature along a direction that the optimiser's model gave, so its size is a lower limit. Atoms' moments are Hirshfeld's. Where a molecule has no bound empty level, its LUMO is a state of its box. A d band's centre is taken from 10 eV below the Fermi level to 5 eV above. The dipole is the whole cell's, and is positive where its positive end is on top. Lists of vibrations hold the other atoms still, and so can give a smaller imaginary one. Positions are those of the molecule and the atoms that hold it, with the vacuum along +z."}, "known_errors": ["This method's transition states missed our check against measurements: r²SCAN+rVV10 put 18 of 19, mostly of small molecules on silicon and metals, lower against the gas than experiments do, and was off by 0.38 eV on average (76% of their mean size, or 3.7 decades in a rate at 250 °C), and rev-vdW-DF2 by 0.30 eV (59%). A second check judged r²SCAN+rVV10's mean errors by pass marks that we fixed beforehand. Its measurements are mostly of small molecules, and its desorptions mostly of weakly bound ones, near 200 K. The 55 free-energy barriers to desorption from metals were 22% off, mostly too high, which passes, but is no better than guessing one value for all (rev-vdW-DF2 was 30% off, mostly too low, and misses). Without Au and Ag r²SCAN+rVV10's error is 32%, which would miss. The 31 on bare oxides and graphite were 18% off, which passes (rev-vdW-DF2 was 29% off, and misses). The 20 prefactors of desorption were 1.5 decades off, mostly too high, which only just passes, but is no better than guessing one value for all. The 16 free-energy barriers to a first reaction on metals were 26% off, mostly too low, which misses (rev-vdW-DF2 was 26% off, mostly too low, and misses). The 14 free-energy barriers to a layer's decomposition on metals were 51% off, mostly too high, which misses, and is no better than guessing one value for all (rev-vdW-DF2 was 50% off, and misses). The worst was four times too high, in a perfect layer that left its fragments no free site, and 3 more layers gave no value. The 10 chances that a precursor reacts at a collision were 4.2 decades off, too high in 8, which misses, and is no better than guessing one value for all (rev-vdW-DF2 was 4.0 decades off, too high in 8, and misses). About half of those references are our estimates from the dose that saturates a face, whereas the calculation is for its best site. The 12 chances that H₂ or CH₄ reacts at a collision with a metal were 1.6 decades off, too high in 12, which passes (rev-vdW-DF2 was 1.0 decades off, too high in 10, and passes). The 43 full layers' densities were 27% off, which misses. On metals the outcome was right for 42 of 43 molecules that react on heating, and 18 of 27 that leave whole, which misses. Another 5 of its slowest cases hadn't ended. No rate was checked for a precursor of Mo, Ru or Hf, on a native oxide, or for any precursor on a layer.", "In r²SCAN+rVV10, 39 bound states moved by 0.02 eV on average (1% of the binding), and by 0.2 eV at most. The tops of 34 fastest reactions moved by 0.11 eV (11% of the barrier): four were lower by 0.1 to 0.5 eV, and three were higher, the worst by 0.8 and 1.2 eV. Once a slower reaction's top fell by 0.5 eV, which made it the fastest. Both searches share their potentials and their rules for sites, so they can miss the same path.", "Outside the rates, energies are electronic ones, extrapolated to no smearing, with no zero-point, thermal or entropy terms and no spin–orbit coupling. They hold for this slab and coverage, and the slab's size wasn't varied for this case.", "The face is one ideal slab, without steps, defects or impurities other than any that its description names, and it carries one such molecule in each cell.", "These are calculated steps on ideal slabs, and no forecast of whether or where a film grows, even where the methods agree. A rule that we built on such steps called 22 of 50 published cases of selective deposition rightly (44%), where always saying “no selectivity” gets 25."], "binding": {"value": {"quantity": "adsorption energy, which is negative where it binds. With its sign turned it's the barrier to desorption, if none lies in the way of adsorption", "eV": {"r²SCAN+rVV10": -0.71, "optB88-vdW": -0.6, "rev-vdW-DF2": -0.52, "RPBE": 0.23}, "agreement": "The slab's 3 methods with dispersion agree on the sign, and span 0.19 eV, or 27% of r²SCAN+rVV10's value. RPBE, without dispersion, has the opposite sign to r²SCAN+rVV10."}, "relaxed_poses_above_the_lowest_in_r²SCAN+rVV10_eV": "0.00, 0.00, 0.00, 0.00, 0.00, 0.01. These are the relaxations' own energies, before any search for a lower magnetic state.", "held_by": "1 bond between its O and the face's Cu", "shortest_distances_Å": {"its O to the face's Cu": 2.18}, "states": {"the surface alone": {"bonded_neighbours_Å": {"Cu49": "9 Cu at 2.50 to 2.52", "Cu64": "9 Cu at 2.50 to 2.52"}, "bader_charges_e": {"Cu49": -0.03, "Cu64": -0.03}, "work_function_eV": 4.93, "d_band_centres_from_the_fermi_level_eV": {"Cu49": -2.64, "Cu64": -2.64}, "dipole_e_Å": 0.0}, "the free molecule": {"bonded_neighbours_Å": {"O68": "H76 0.96, C66 1.43", "H72": "C66 1.10"}, "bader_charges_e": {"O68": -1.11, "H72": -0.03}, "homo_lumo_gap_eV": {"r²SCAN+rVV10": 6.31}}, "the bound molecule": {"bonded_neighbours_Å": {"Cu49": "O68 2.18, 9 Cu at 2.53 to 2.56", "Cu64": "9 Cu at 2.48 to 2.55", "O68": "H76 0.97, C66 1.46, Cu49 2.18", "H72": "C66 1.10"}, "bader_charges_e": {"Cu49": 0.15, "Cu64": -0.03, "O68": -1.12, "H72": -0.01, "sum over the atoms from the gas": 0.0}, "work_function_eV": 3.96, "dipole_e_Å": 0.48}}, "vibrations": {"method": "r²SCAN+rVV10, harmonic, with imaginary wavenumbers written as negative", "moving_atoms": "C3H8O", "zero_point_energy_less_the_reactants_eV": 0.01, "wavenumbers_per_cm": [3674, 3110, 3103, 3087, 3068, 3012, 2983, 2887, 1491, 1487, 1468, 1460, 1405, 1398, 1375, 1350, 1263, 1184, 1119, 1091, 947, 932, 916, 806, 492, 462, 399, 368, 271, 218, 148, 100, 69, 43, 23, 21]}, "positions_Å": "Cu49 -0.02 5.82 12.24; Cu64 -1.28 3.62 12.12; C65 -1.91 5.67 15.55; C66 -0.69 4.85 15.19; C67 0.06 4.33 16.39; O68 0.18 5.72 14.41; H69 -1.63 6.51 16.18; H70 -2.39 6.06 14.65; H71 -2.64 5.05 16.07; H72 -0.99 4.01 14.54; H73 0.94 3.75 16.08; H74 0.40 5.15 17.03; H75 -0.58 3.67 16.98; H76 1.08 5.37 14.45"}, "reactions": [{"sort": "scission of its O–H bond", "equation": "iPrOH → OiPr* + H*, by O–H scission", "reacting_bonds": {"where_the_path's_search_began": "with the molecule's H brought to a Cu atom bonded to nine Cu, and its O to a Cu atom bonded to nine Cu", "bonds_to_break": ["O68–H76"], "pairs_that_the_search_drew_together": ["H76–Cu50", "O68–Cu55"]}, "outcome": "One saddle was found on the path. DFT relaxed another start to a lower form of the product than the path's end, and that gives the reaction energy. No way to it was joined.", "values": [{"quantity": "barrier, from the bound molecule to the highest saddle", "eV": {"r²SCAN+rVV10": 1.05, "optB88-vdW": 1.15, "rev-vdW-DF2": 1.11, "RPBE": 1.33}, "agreement": "The slab's 3 methods with dispersion span 0.10 eV, or 10% of r²SCAN+rVV10's value."}, {"quantity": "energy of the highest saddle, from the reactants apart", "eV": {"r²SCAN+rVV10": 0.34, "optB88-vdW": 0.55, "rev-vdW-DF2": 0.59, "RPBE": 1.56}, "agreement": "The slab's 3 methods with dispersion agree on the sign, and span 0.25 eV, or 74% of r²SCAN+rVV10's value. RPBE, without dispersion, has the same sign as r²SCAN+rVV10."}, {"quantity": "reaction energy with all the products on the surface, from the reactants apart", "eV": {"r²SCAN+rVV10": -1.07, "optB88-vdW": -0.67, "rev-vdW-DF2": -0.6, "RPBE": 0.52}, "agreement": "The slab's 3 methods with dispersion agree on the sign, and span 0.47 eV, or 44% of r²SCAN+rVV10's value. RPBE, without dispersion, has the opposite sign to r²SCAN+rVV10."}], "states": [{"state": "the path's start", "is": "a minimum", "energy_eV": -0.69, "lengths_Å": {"O68–H76": 0.97, "H76–Cu50": 2.79, "O68–Cu55": 3.3}, "bonded_neighbours_Å": {"Cu50": "9 Cu at 2.48 to 2.56", "Cu55": "9 Cu at 2.49 to 2.55", "O68": "H76 0.97, C66 1.46, Cu54 2.20", "H76": "O68 0.97"}, "bader_charges_e": {"Cu50": -0.07, "Cu55": -0.02, "O68": -1.13, "H76": 0.57, "sum over the atoms from the gas": 0.0}, "work_function_eV": 3.81, "dipole_e_Å": 0.55, "other_bonds_since_the_reactants": "Cu54–O68 formed"}, {"state": "the saddle", "is": "a saddle", "energy_eV": 0.34, "lengths_Å": {"O68–H76": 1.37, "H76–Cu50": 1.85, "O68–Cu55": 2.25}, "imaginary_wavenumber_per_cm": 1331, "bonded_neighbours_Å": {"Cu50": "H76 1.85, O68 2.23, 9 Cu at 2.44 to 2.73", "Cu55": "H76 1.84, 9 Cu at 2.44 to 2.73", "O68": "C66 1.45, Cu54 2.10, Cu50 2.23", "H76": "Cu55 1.84, Cu50 1.85"}, "bader_charges_e": {"Cu50": 0.13, "Cu55": 0.12, "O68": -1.08, "H76": 0.11, "sum over the atoms from the gas": -0.41}, "work_function_eV": 4.17, "dipole_e_Å": 0.38, "other_bonds_since_the_reactants": "Cu54–O68 formed"}, {"state": "the path's end", "is": "a minimum", "energy_eV": -0.94, "lengths_Å": {"O68–H76": 2.81, "H76–Cu50": 3.21, "O68–Cu55": 2.05}, "bonded_neighbours_Å": {"Cu50": "O68 1.99, 9 Cu at 2.46 to 2.66", "Cu55": "H76 1.79, O68 2.05, 9 Cu at 2.47 to 2.66", "O68": "C66 1.44, Cu54 1.97, Cu50 1.99, Cu55 2.05", "H76": "Cu56 1.68, Cu51 1.73, Cu55 1.79"}, "bader_charges_e": {"Cu50": 0.19, "Cu55": 0.27, "O68": -1.15, "H76": -0.3, "sum over the atoms from the gas": -0.89}, "work_function_eV": 4.23, "dipole_e_Å": 0.35, "other_bonds_since_the_reactants": "Cu50–O68, Cu51–H76, Cu54–O68, Cu55–H76 and Cu56–H76 formed"}, {"state": "the products together on the surface", "bonded_neighbours_Å": {"Cu50": "O68 1.99, 9 Cu at 2.46 to 2.68", "Cu55": "H76 1.72, 9 Cu at 2.47 to 2.58", "O68": "C66 1.44, Cu50 1.99, Cu54 1.99, Cu49 2.00", "H76": "Cu55 1.72, Cu51 1.74, Cu56 1.74"}, "bader_charges_e": {"Cu50": 0.2, "Cu55": 0.09, "O68": -1.14, "H76": -0.3}, "work_function_eV": 4.19, "dipole_e_Å": 0.37}], "vibrations_at_its_top": {"method": "r²SCAN+rVV10, harmonic, with imaginary wavenumbers written as negative", "moving_atoms": "C3H8O", "zero_point_energy_less_the_reactants_eV": -0.2, "wavenumbers_per_cm": [3097, 3093, 3083, 3077, 3006, 3001, 2991, 1488, 1478, 1465, 1464, 1395, 1380, 1345, 1341, 1188, 1145, 1122, 1082, 935, 925, 916, 816, 617, 498, 423, 381, 287, 237, 226, 130, 108, 46, 23, 12, -1328]}, "positions_Å": {"the saddle": "Cu50 -1.35 7.92 12.12; Cu54 1.26 7.99 12.22; Cu55 0.01 10.29 12.12; C65 1.39 9.29 15.59; C66 0.10 8.63 15.16; C67 0.01 7.17 15.56; O68 -0.02 8.72 13.72; H69 2.24 8.76 15.16; H70 1.42 10.33 15.25; H71 1.49 9.28 16.68; H72 -0.76 9.18 15.58; H73 -0.92 6.72 15.21; H74 0.85 6.61 15.13; H75 0.05 7.06 16.65; H76 -1.12 9.37 13.24", "the products together on the surface": "Cu49 -0.01 5.74 12.18; Cu50 -1.35 8.02 12.18; Cu51 -2.53 10.20 12.18; Cu54 1.33 8.05 12.18; Cu55 -0.01 10.23 12.15; Cu56 -1.27 12.35 12.19; C65 1.27 6.62 15.38; C66 -0.01 7.26 14.89; C67 -1.25 6.55 15.37; O68 0.00 7.28 13.45; H69 1.32 5.58 15.04; H70 2.14 7.15 14.99; H71 1.32 6.63 16.47; H72 -0.04 8.31 15.21; H73 -2.15 7.03 14.97; H74 -1.24 5.51 15.03; H75 -1.31 6.55 16.46; H76 -1.26 10.89 13.14"}}, {"sort": "scission of one of its C–H bonds", "equation": "iPrOH → C₃H₇O* + H*, by C–H scission", "reacting_bonds": {"where_the_path's_search_began": "at a C bonded to two C, one H and one O, over one Cu atom", "bonds_to_break": ["C66–H72"], "pairs_that_the_search_drew_together": ["H72–Cu61", "C66–Cu61"]}, "outcome": "One saddle was found on the path. The product has a lower form, which a learned potential found and DFT relaxed, and the way to it wasn't calculated. The reaction energy is that form's.", "doubts": ["Some of these results are doubtful; see the notes after them."], "values": [{"quantity": "barrier, from the bound molecule to the highest saddle", "eV": {"r²SCAN+rVV10": 1.33, "optB88-vdW": 1.4, "rev-vdW-DF2": 1.34, "RPBE": 1.5}, "agreement": "The slab's 3 methods with dispersion span 0.07 eV, or 5% of r²SCAN+rVV10's value."}, {"quantity": "energy of the highest saddle, from the reactants apart", "eV": {"r²SCAN+rVV10": 0.62, "optB88-vdW": 0.8, "rev-vdW-DF2": 0.82, "RPBE": 1.73}, "agreement": "The slab's 3 methods with dispersion agree on the sign, and span 0.20 eV, or 32% of r²SCAN+rVV10's value. RPBE, without dispersion, has the same sign as r²SCAN+rVV10."}, {"quantity": "reaction energy with all the products on the surface, from the reactants apart", "eV": {"r²SCAN+rVV10": 0.12, "optB88-vdW": 0.45, "rev-vdW-DF2": 0.47, "RPBE": 1.62}, "agreement": "The slab's 3 methods with dispersion agree on the sign, and span 0.35 eV, or 292% of r²SCAN+rVV10's value. RPBE, without dispersion, has the same sign as r²SCAN+rVV10."}], "states": [{"state": "the saddle", "is": "a saddle", "energy_eV": 0.62, "lengths_Å": {"C66–H72": 2.3, "H72–Cu61": 1.66, "C66–Cu61": 2.7}, "imaginary_wavenumber_per_cm": 95, "bonded_neighbours_Å": {"Cu61": "H72 1.66, 9 Cu at 2.53 to 2.59", "C66": "O68 1.34, C65 1.48, C67 1.49", "H72": "Cu61 1.66, Cu60 1.76, Cu57 1.77"}, "bader_charges_e": {"Cu61": 0.1, "C66": 0.59, "H72": -0.28, "sum over the atoms from the gas": -0.05}, "moments_muB": {"cell": 0.49, "Cu61": 0.01, "C66": 0.28, "H72": 0.0}, "work_function_eV": 3.84, "dipole_e_Å": 0.53, "other_bonds_since_the_reactants": "Cu57–H72 and Cu60–H72 formed"}, {"state": "the settled product", "bonded_neighbours_Å": {"Cu61": "H72 1.73, 9 Cu at 2.49 to 2.55", "C66": "O68 1.48, C67 1.51, C65 1.52, Cu50 2.03", "H72": "Cu57 1.73, Cu61 1.73, Cu60 1.73"}, "bader_charges_e": {"Cu61": 0.08, "C66": 0.24, "H72": -0.31}, "work_function_eV": 4.21, "dipole_e_Å": 0.36}], "notes_on_the_results": {"doubts": ["The single point of the saddle has a force of 0.42 eV/Å, where the run that made its structure had 0.01. That run had no spin, and the single point has moments."]}}], "rates": {"about": "Rates are by transition-state theory, from each named method's energies on r²SCAN+rVV10's structures, with a value for each temperature. The spread is the range of the methods' logarithms. rev-vdW-DF2 and optB88-vdW are close kin, so their agreement shows little. Gases are ideal, with their translation, rigid rotation, symmetry number and spin. Calculated vibrations are r²SCAN+rVV10's harmonic ones, of the whole molecule and of the surface's light atoms that it engages. A small imaginary one counts as real, and any under 50 cm⁻¹ is raised to that. Estimated vibrations come from a rule of ours, which turns a gas's rigid motions into soft vibrations and is fitted to calculated ones, so their prefactors are only typical ones. On 919 calculated states, most of them outside that fit, it misses the free energy's thermal part by 12% on average (about 13-fold in a rate at 280 °C), and by far more with bulky ligands, so it's shifted to match a like calculated state where there is one. Every site is taken to cover 0.2 nm², to match the calculated one, to ignore its neighbours and to trap each molecule that strikes it while it's empty. Desorption follows from that by detailed balance. “At once” marks a constant over kT/h, about 10¹³ s⁻¹, where this theory fails and no spread is given. A reaction's rate is how fast an unreacted site is converted for good, if that were its only reaction. A product can fall back until its by-product leaves, or until a further step uses it up, which is assumed to take a second. Only the time that a site spends unreacted is counted, so a rate can exceed that step's. An H atom that splits off an arriving molecule on a metal is assumed not to return. The rate includes the wait for a molecule, so it can't exceed the collisions, and methods that all reach that limit may still differ on the barrier. Tunnelling, other conformers and a weakly bound molecule's free gliding are left out, so the spread isn't the whole error. These are single steps on an ideal face, and not rates of growth.", "celsius": [150, 250, 350, 450], "gas_pressure_Pa": 10, "log10_collisions_with_a_site_per_second": [4.5, 4.5, 4.4, 4.4], "the_whole_molecule": {"vibrations": "calculated", "entropy_of_adsorption_J_per_mol_K_at_250_C_and_1_bar": -152, "desorption": {"log10_prefactor_per_second_at_250_C": 16.2, "arrhenius_activation_energy_eV_at_250_C": {"r²SCAN+rVV10": 0.62, "rev-vdW-DF2": 0.43, "optB88-vdW": 0.51}, "log10_rate_constant_per_second": {"r²SCAN+rVV10": [8.8, 10.2, 11.2, 11.8], "rev-vdW-DF2": [11.1, 12.1, 12.7, 13.2], "optB88-vdW": [10.1, 11.3, 12.1, 12.6], "spread": [2.3, 1.9, 1.5, 1.4]}}, "log10_share_of_sites_taken_if_it_did_not_react": {"r²SCAN+rVV10": [-4.3, -5.8, -6.7, -7.4], "rev-vdW-DF2": [-6.6, -7.6, -8.3, -8.8], "optB88-vdW": [-5.6, -6.8, -7.6, -8.2], "spread": [2.3, 1.8, 1.6, 1.4]}}, "reactions": [{"equation": "iPrOH → OiPr* + H*, by O–H scission", "note": "By r²SCAN+rVV10 at 250 °C its H could return within a second, so its rate holds only if that H is carried off.", "vibrations": "calculated", "over_its_transition_state_from_the_bound_molecule": {"log10_prefactor_per_second_at_250_C": 12.8, "arrhenius_activation_energy_eV_at_250_C": {"r²SCAN+rVV10": 0.87, "rev-vdW-DF2": 0.93, "optB88-vdW": 0.97}, "log10_rate_constant_per_second": {"r²SCAN+rVV10": [2.4, 4.4, 5.8, 6.7], "rev-vdW-DF2": [1.8, 3.9, 5.3, 6.4], "optB88-vdW": [1.3, 3.5, 5.0, 6.1], "spread": [1.1, 0.9, 0.8, 0.6]}}, "log10_reverse_rate_constant_per_second": {"r²SCAN+rVV10": [-2.4, 0.7, 2.9, 4.4], "rev-vdW-DF2": [0.2, 2.9, 4.7, 6.0], "optB88-vdW": [-0.1, 2.6, 4.4, 5.8], "spread": [2.6, 2.2, 1.8, 1.6]}, "log10_chance_that_a_colliding_molecule_reacts_before_it_leaves": {"r²SCAN+rVV10": [-6.4, -5.8, -5.4, -5.1], "rev-vdW-DF2": [-9.3, -8.2, -7.4, -6.8], "optB88-vdW": [-8.8, -7.8, -7.1, -6.5], "spread": [2.9, 2.4, 2.0, 1.7]}, "log10_rate_per_site_per_second_if_it_were_the_only_reaction": {"r²SCAN+rVV10": [-1.8, -1.4, -1.0, -0.7], "rev-vdW-DF2": [-4.8, -3.7, -3.0, -2.4], "optB88-vdW": [-4.3, -3.3, -2.6, -2.1], "spread": [3.0, 2.3, 2.0, 1.7]}}, {"equation": "iPrOH → C₃H₇O* + H*, by C–H scission", "note": "By r²SCAN+rVV10 at 150 °C its H could return within a second, so its rate holds only if that H is carried off.", "vibrations": "calculated and estimated", "over_its_transition_state_from_the_bound_molecule": {"log10_prefactor_per_second_at_250_C": 12.8, "log10_rate_constant_per_second": {"r²SCAN+rVV10": [-1.1, 1.5, 3.3, 4.6], "rev-vdW-DF2": [-1.2, 1.5, 3.3, 4.6], "optB88-vdW": [-2.0, 0.8, 2.7, 4.1], "spread": [0.9, 0.7, 0.6, 0.5]}}, "log10_rate_per_site_per_second_if_it_were_the_only_reaction": {"r²SCAN+rVV10": [-5.4, -4.2, -3.4, -2.8], "rev-vdW-DF2": [-7.8, -6.1, -5.0, -4.2], "optB88-vdW": [-7.6, -6.0, -4.9, -4.1], "spread": [2.4, 1.9, 1.6, 1.4]}}]}, "run_times": ["placing of the adsorbate's starts, by geometry alone: 3 s on 4 vCPUs (Intel Xeon).", "relaxations with a learned potential, and not DFT, 2 runs (76 atoms): 1 to 11 s each on one shared H100.", "anneals by molecular dynamics, and relaxations with a learned potential, and not DFT, 3 runs (76 atoms): 29 to 55 s each on one shared H100.", "search for poses with the learned potential PET-MAD-S 1.6.0 and D3 (76 atoms): 727 s on 16 vCPUs (AMD EPYC).", "r²SCAN+rVV10 relaxation, with the learned potential PET-MAD choosing the steps, 10 runs (64 to 76 atoms): 77 to 906 s each on 16 vCPUs (AMD EPYC, Intel Xeon).", "r²SCAN+rVV10 single point, with a search for lower electronic states, 11 runs (64 to 76 atoms): 531 to 2,943 s each on 16 vCPUs (AMD EPYC, Intel Xeon).", "r²SCAN+rVV10 relaxation of a molecule in the DFT code, with the learned potential PET-MAD choosing the steps (12 atoms): 23 s on 8 vCPUs (AMD EPYC).", "r²SCAN+rVV10 single point of a molecule in the DFT code, with a search for lower electronic states (12 atoms): 27 s on 8 vCPUs (AMD EPYC).", "search for the step's paths with the learned potential PET-MAD and D3(BJ), 2 runs (76 atoms): 688 to 1,107 s each on 32 vCPUs (AMD EPYC, Intel Xeon).", "r²SCAN+rVV10 search for saddles and their ends in the DFT code, with the learned potential PET-MAD choosing the steps, 3 runs (76 atoms): 1,971 to 54,143 s each on 32 vCPUs (AMD EPYC, Intel Xeon).", "rev-vdW-DF2 single point of a molecule in the DFT code, with a search for lower electronic states (12 atoms): 20 s on 8 vCPUs (AMD EPYC).", "optB88-vdW single point of a molecule in the DFT code, with a search for lower electronic states (12 atoms): 20 s on 8 vCPUs (AMD EPYC).", "RPBE single point of a molecule in the DFT code, with a search for lower electronic states (12 atoms): 10 s on 8 vCPUs (AMD EPYC).", "rev-vdW-DF2 single point, with a search for lower electronic states, 4 runs (64 to 76 atoms): 202 to 1,299 s each on 16 vCPUs (AMD EPYC, Intel Xeon).", "optB88-vdW single point, with a search for lower electronic states, 4 runs (64 to 76 atoms): 211 to 1,414 s each on 16 vCPUs (AMD EPYC, Intel Xeon).", "RPBE single point, with a search for lower electronic states, 4 runs (64 to 76 atoms): 207 to 706 s each on 16 vCPUs (AMD EPYC, Intel Xeon).", "rev-vdW-DF2 single points on 3 structures in the DFT code, with a search for lower electronic states (76 atoms): 1,623 s on 16 vCPUs (Intel Xeon).", "optB88-vdW single points on 3 structures in the DFT code, with a search for lower electronic states (76 atoms): 1,599 s on 16 vCPUs (AMD EPYC).", "RPBE single points on 3 structures in the DFT code, with a search for lower electronic states (76 atoms): 1,089 s on 16 vCPUs (AMD EPYC).", "rev-vdW-DF2 single points on 3 structures in the DFT code, with a search for lower electronic states (76 atoms): 775 s on 32 vCPUs (AMD EPYC).", "optB88-vdW single points on 3 structures in the DFT code, with a search for lower electronic states (76 atoms): 1,185 s on 32 vCPUs (Intel Xeon).", "RPBE single points on 3 structures in the DFT code, with a search for lower electronic states (76 atoms): 574 s on 32 vCPUs (AMD EPYC).", "r²SCAN+rVV10 force constants by finite differences in the DFT code, 16 runs (64 to 76 atoms): 1,053 to 4,800 s each on 16 vCPUs (AMD EPYC, Intel Xeon).", "r²SCAN+rVV10 force constants by finite differences in the DFT code (12 atoms): 275 s on 8 vCPUs (AMD EPYC)."]}